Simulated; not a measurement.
{"material": "amorphous Ga₀.₉Ti₀.₁O₁.₅₅ on GaN", "family": "amorphous insulators on GaN and silicon carbide", "design": {"channel": "GaN", "host": "Ga", "guest": "Ti", "share": 0.1, "nitrogen": 0}, "what": "one cell of amorphous Ga₀.₉Ti₀.₁O₁.₅₅", "formula": "Ga42Ti5O73", "method": "Quenched from the melt with the learned potential PET-MAD, which also gave the vibrations, and relaxed with its cell in r²SCAN (our DFT code). The gap with vibrations is from one snapshot, so its difference from the gap at rest is noisy. A gap is at Γ. It passes over one filled level for every 20 anions, and up to as many empty ones that are spread over fewer than ten atoms. The optical permittivity is from r²SCAN in VASP.", "check_against_measurements": {"summary": "Barriers for holes were compared with 18 photoemission values from three groups, mostly of simple oxides on GaN. A change of insulator within one group's values was 0.63 eV off, against 1.03 eV for predicting no change, but among the metal oxides alone it was hardly better than predicting no change. Barriers for electrons failed the same check (1.6 eV off, no better than no change), and oxynitrides, the interface's own dipole and the other properties are unchecked.", "properties": {"barrier for holes": {"bar": "missed, with an error in a change of 0.63 eV, where 0.5 was allowed and predicting no change gives 1.03", "least_change_taken_as_resolved": "0.65 eV"}}, "failed": {"barrier for electrons": "an error in a change of 1.63 eV, against a bar of 0.50 and 1.60 for predicting no change"}}, "known_limit": "Against 12 measured cases on GaN and SiC, ten of this method's conduction edges were within about 0.8 eV, as often high as low. MgO's was about 3 eV too low, and that of an oxide of Al and Ti 1.5 eV too high. So a change in the barrier for electrons between insulators was no better than predicting none.", "caveats": ["By our own rule, a cell is partly crystallised if its cations' strongest Bragg peak is over half a perfect crystal's. Glassy ones have 0.15 to 0.4 of it, and some lie between.", "The hybrid's gaps of these glasses can miss those of real films by about 2 eV either way. Silica's is 9.9 eV against a measured 8.9 (Afanas'ev and Stesmans, 2000), and MgO's barriers on GaN are 2.3 eV for holes and 0.1 for electrons, against a measured 1.2 and 2.8 (Supardan and colleagues, 2019)."], "quench_ps": 15.0, "partly_crystallised": false, "density_g_cm3": 4.842, "optical_permittivity_zz": 3.472, "gap_ev": {"r2scan": 3.096, "hse06": 4.234, "dielectric_dependent_pbe0": 5.356, "dielectric_dependent_pbe0_with_vibrations": 5.098}, "cations": {"Ga": {"anions_around": 4.5, "median_bond_angstrom": 1.876}, "Ti": {"anions_around": 5.0, "median_bond_angstrom": 1.906}}, "largest_force_left_ev_angstrom": 0.025, "structure_from_learned_potential": {"lattice_angstrom": [[11.396, 0.0, 0.0], [0.0, 11.396, 0.0], [0.0, 0.0, 11.396]], "sites_fractional": [["O", 0.3093, 0.1196, 0.4941], ["O", 0.9899, 0.4846, 0.2223], ["O", 0.2061, 0.1213, 0.2661], ["O", 0.339, 0.8066, 0.3859], ["Ga", 0.9654, 0.6424, 0.3031], ["O", 0.0366, 0.4777, 0.9559], ["Ga", 0.9823, 0.9988, 0.7033], ["O", 0.1573, 0.9516, 0.4532], ["Ga", 0.4511, 0.0915, 0.4197], ["O", 0.3915, 0.6923, 0.8179], ["O", 0.6929, 0.5911, 0.5401], ["O", 0.0472, 0.9236, 0.0001], ["Ga", 0.0685, 0.5972, 0.5261], ["O", 0.0636, 0.191, 0.0225], ["Ga", 0.9737, 0.0666, 0.9744], ["O", 0.7913, 0.4349, 0.8444], ["Ga", 0.8363, 0.111, 0.2098], ["Ga", 0.0778, 0.1783, 0.1892], ["Ga", 0.0175, 0.8762, 0.4724], ["Ga", 0.6852, 0.7509, 0.582], ["Ga", 0.7042, 0.1741, 0.9567], ["O", 0.9632, 0.8172, 0.3332], ["Ga", 0.7719, 0.0076, 0.4971], ["Ga", 0.7957, 0.5933, 0.8132], ["O", 0.9875, 0.1144, 0.8134], ["Ga", 0.1209, 0.3404, 0.9914], ["Ga", 0.7961, 0.48, 0.4893], ["O", 0.9692, 0.343, 0.7178], ["Ga", 0.0479, 0.4746, 0.7839], ["O", 0.1443, 0.5247, 0.6495], ["O", 0.6083, 0.8424, 0.283], ["Ga", 0.348, 0.0707, 0.8743], ["O", 0.8012, 0.4746, 0.1023], ["O", 0.5884, 0.0811, 0.0228], ["O", 0.8234, 0.8593, 0.1459], ["O", 0.6864, 0.932, 0.6761], ["Ga", 0.7588, 0.8594, 0.7952], ["Ga", 0.9482, 0.5664, 0.0626], ["O", 0.1745, 0.3321, 0.1427], ["O", 0.3997, 0.2354, 0.888], ["O", 0.1661, 0.339, 0.8322], ["O", 0.353, 0.5873, 0.5068], ["Ga", 0.507, 0.7693, 0.184], ["Ga", 0.3001, 0.4887, 0.6217], ["O", 0.1829, 0.8763, 0.1859], ["O", 0.5072, 0.983, 0.5243], ["O", 0.2965, 0.4913, 0.2782], ["O", 0.6108, 0.5628, 0.8952], ["O", 0.5458, 0.6057, 0.3472], ["O", 0.1235, 0.3453, 0.4036], ["O", 0.5083, 0.2105, 0.6592], ["Ga", 0.2066, 0.932, 0.0365], ["Ti", 0.5512, 0.946, 0.9603], ["O", 0.4008, 0.0175, 0.2832], ["O", 0.544, 0.2206, 0.3893], ["O", 0.925, 0.9897, 0.5528], ["O", 0.7472, 0.4346, 0.3393], ["O", 0.7824, 0.013, 0.3314], ["O", 0.9408, 0.2411, 0.2505], ["Ti", 0.3762, 0.2726, 0.7253], ["Ga", 0.4533, 0.5541, 0.8674], ["Ga", 0.1445, 0.4298, 0.2717], ["Ti", 0.7614, 0.8383, 0.3035], ["O", 0.6214, 0.314, 0.9848], ["Ga", 0.8097, 0.3114, 0.7363], ["O", 0.0038, 0.6955, 0.1456], ["Ga", 0.6143, 0.2767, 0.5362], ["O", 0.2801, 0.1292, 0.7388], ["O", 0.732, 0.7142, 0.733], ["O", 0.8414, 0.6555, 0.9615], ["O", 0.6883, 0.1276, 0.5604], ["O", 0.8285, 0.106, 0.0345], ["O", 0.9471, 0.6007, 0.7477], ["O", 0.7377, 0.1839, 0.8005], ["Ti", 0.5273, 0.5698, 0.4954], ["O", 0.4931, 0.0052, 0.8146], ["Ga", 0.7488, 0.7516, 0.0523], ["Ga", 0.4245, 0.8403, 0.5201], ["Ga", 0.0191, 0.7523, 0.7376], ["Ga", 0.5772, 0.0527, 0.6676], ["O", 0.4014, 0.4691, 0.0073], ["O", 0.9354, 0.5484, 0.4537], ["O", 0.1325, 0.6257, 0.3768], ["Ga", 0.0855, 0.2275, 0.7409], ["Ga", 0.2962, 0.6475, 0.3495], ["O", 0.6894, 0.8591, 0.939], ["Ga", 0.3409, 0.1297, 0.1782], ["O", 0.0276, 0.7481, 0.5742], ["Ga", 0.2222, 0.0164, 0.6025], ["O", 0.1055, 0.1555, 0.598], ["O", 0.7589, 0.3517, 0.5847], ["O", 0.9167, 0.8716, 0.788], ["Ga", 0.8494, 0.3702, 0.227], ["Ga", 0.2497, 0.9433, 0.3197], ["O", 0.5332, 0.4165, 0.5225], ["Ga", 0.6948, 0.4552, 0.9795], ["O", 0.985, 0.0334, 0.1905], ["O", 0.6269, 0.6685, 0.1201], ["Ti", 0.2807, 0.7977, 0.7806], ["O", 0.3801, 0.6733, 0.1954], ["O", 0.7268, 0.2428, 0.1996], ["O", 0.795, 0.6689, 0.29], ["O", 0.4668, 0.8685, 0.0628], ["Ga", 0.1974, 0.2394, 0.4881], ["O", 0.2863, 0.9108, 0.8964], ["O", 0.3248, 0.8782, 0.6404], ["O", 0.4435, 0.2503, 0.157], ["Ga", 0.4618, 0.3157, 0.009], ["O", 0.1237, 0.9277, 0.701], ["Ga", 0.673, 0.5631, 0.2493], ["Ga", 0.4127, 0.5159, 0.1675], ["O", 0.5259, 0.7298, 0.5711], ["O", 0.5607, 0.4441, 0.1896], ["O", 0.3968, 0.4479, 0.7514], ["Ga", 0.5819, 0.2897, 0.2462], ["O", 0.1532, 0.7123, 0.8118], ["O", 0.2951, 0.0737, 0.034], ["O", 0.7589, 0.8422, 0.4749], ["O", 0.2864, 0.3284, 0.5987], ["Ga", 0.0002, 0.8671, 0.1651]]}, "structure_after_r2scan": {"lattice_angstrom": [[11.576, -0.01, 0.146], [-0.01, 11.411, 0.284], [0.146, 0.284, 11.266]], "sites_fractional": [["O", 0.3047, 0.1207, 0.4948], ["O", 0.9872, 0.4842, 0.2235], ["O", 0.2033, 0.1147, 0.2617], ["O", 0.3363, 0.8031, 0.3858], ["Ga", 0.9641, 0.6423, 0.3045], ["O", 0.0347, 0.4799, 0.9573], ["Ga", 0.9855, 0.0126, 0.6969], ["O", 0.1559, 0.9531, 0.4543], ["Ga", 0.4454, 0.0933, 0.418], ["O", 0.3899, 0.6866, 0.819], ["O", 0.6903, 0.586, 0.5465], ["O", 0.0486, 0.9272, 0.0017], ["Ga", 0.0663, 0.6056, 0.5279], ["O", 0.0641, 0.1921, 0.0214], ["Ga", 0.9725, 0.0699, 0.9798], ["O", 0.7896, 0.4421, 0.8462], ["Ga", 0.8356, 0.1117, 0.2121], ["Ga", 0.0758, 0.1761, 0.191], ["Ga", 0.0139, 0.8824, 0.4672], ["Ga", 0.6817, 0.7424, 0.5843], ["Ga", 0.7044, 0.176, 0.9602], ["O", 0.9626, 0.8165, 0.3334], ["Ga", 0.7696, 0.0014, 0.5016], ["Ga", 0.8097, 0.5994, 0.814], ["O", 0.9837, 0.117, 0.8153], ["Ga", 0.1192, 0.3426, 0.9918], ["Ga", 0.7957, 0.483, 0.4898], ["O", 0.9681, 0.3544, 0.7201], ["Ga", 0.0503, 0.482, 0.7846], ["O", 0.147, 0.5292, 0.6476], ["O", 0.6108, 0.8402, 0.2846], ["Ga", 0.3537, 0.0655, 0.8745], ["O", 0.7975, 0.4768, 0.1049], ["O", 0.5882, 0.0795, 0.0231], ["O", 0.8268, 0.8628, 0.145], ["O", 0.6854, 0.933, 0.6678], ["Ga", 0.7627, 0.8621, 0.787], ["Ga", 0.9494, 0.5688, 0.0647], ["O", 0.1691, 0.3312, 0.1436], ["O", 0.4062, 0.2324, 0.8833], ["O", 0.1629, 0.3429, 0.8303], ["O", 0.3573, 0.5838, 0.4991], ["Ga", 0.5157, 0.7618, 0.1891], ["Ga", 0.2984, 0.4884, 0.6207], ["O", 0.1805, 0.8733, 0.1899], ["O", 0.5002, 0.98, 0.5234], ["O", 0.2895, 0.4875, 0.2757], ["O", 0.6014, 0.5605, 0.9004], ["O", 0.5564, 0.6089, 0.3451], ["O", 0.1147, 0.3378, 0.4033], ["O", 0.5066, 0.2053, 0.6522], ["Ga", 0.2047, 0.9322, 0.0376], ["Ti", 0.5584, 0.9452, 0.9611], ["O", 0.3981, 0.0174, 0.2855], ["O", 0.5373, 0.2226, 0.3881], ["O", 0.924, 0.9937, 0.5482], ["O", 0.7502, 0.4347, 0.3429], ["O", 0.7805, 0.0087, 0.3328], ["O", 0.9386, 0.2388, 0.2496], ["Ti", 0.3775, 0.267, 0.7196], ["Ga", 0.4514, 0.5464, 0.8637], ["Ga", 0.1396, 0.4279, 0.2699], ["Ti", 0.7612, 0.836, 0.3051], ["O", 0.6213, 0.3135, 0.9908], ["Ga", 0.81, 0.3211, 0.739], ["O", 0.0025, 0.6976, 0.1441], ["Ga", 0.6185, 0.2749, 0.5308], ["O", 0.2871, 0.1259, 0.7378], ["O", 0.7321, 0.7155, 0.7368], ["O", 0.8471, 0.6608, 0.9612], ["O", 0.6853, 0.1258, 0.5519], ["O", 0.8281, 0.1115, 0.0388], ["O", 0.9557, 0.611, 0.7464], ["O", 0.7399, 0.1907, 0.803], ["Ti", 0.5292, 0.5675, 0.4942], ["O", 0.4954, 0.0009, 0.814], ["Ga", 0.7583, 0.7581, 0.0512], ["Ga", 0.4219, 0.8348, 0.5178], ["Ga", 0.029, 0.7679, 0.7372], ["Ga", 0.5709, 0.0475, 0.66], ["O", 0.3954, 0.4618, 0.0077], ["O", 0.9344, 0.5554, 0.4604], ["O", 0.1324, 0.6259, 0.3748], ["Ga", 0.0782, 0.2362, 0.7455], ["Ga", 0.2944, 0.6437, 0.3465], ["O", 0.6978, 0.8666, 0.9361], ["Ga", 0.3388, 0.1278, 0.1753], ["O", 0.0339, 0.7552, 0.5729], ["Ga", 0.2227, 0.0103, 0.6022], ["O", 0.1024, 0.1557, 0.6087], ["O", 0.7594, 0.3499, 0.5851], ["O", 0.9169, 0.878, 0.7826], ["Ga", 0.8472, 0.3673, 0.2303], ["Ga", 0.2485, 0.9396, 0.3195], ["O", 0.5383, 0.4138, 0.518], ["Ga", 0.6908, 0.4576, 0.9834], ["O", 0.9831, 0.0335, 0.1906], ["O", 0.6362, 0.672, 0.1183], ["Ti", 0.2824, 0.7929, 0.788], ["O", 0.3881, 0.6671, 0.1975], ["O", 0.7265, 0.244, 0.2058], ["O", 0.7962, 0.6681, 0.2914], ["O", 0.4732, 0.8653, 0.0659], ["Ga", 0.1956, 0.2406, 0.4928], ["O", 0.2874, 0.9065, 0.8995], ["O", 0.3196, 0.8711, 0.639], ["O", 0.4416, 0.2482, 0.1555], ["Ga", 0.4621, 0.3125, 0.0026], ["O", 0.1193, 0.9291, 0.7059], ["Ga", 0.6791, 0.5601, 0.2453], ["Ga", 0.4104, 0.5093, 0.1662], ["O", 0.5246, 0.726, 0.5704], ["O", 0.5595, 0.4452, 0.1908], ["O", 0.397, 0.4461, 0.7462], ["Ga", 0.5787, 0.2868, 0.2396], ["O", 0.1532, 0.7108, 0.8174], ["O", 0.2963, 0.071, 0.0325], ["O", 0.7631, 0.8356, 0.478], ["O", 0.2842, 0.3298, 0.5965], ["Ga", 0.9996, 0.868, 0.1662]]}, "run_times": ["r²SCAN and HSE06 on the channel's crystal in our DFT code (4 atoms): 11 s on 16 vCPUs (Intel Xeon).", "melt, quench and vibrations of the glass with PET-MAD, 6 runs (120 atoms): 1,070 to 3,274 s each on 4 vCPUs (AMD EPYC, Intel Xeon).", "r²SCAN relaxation of the glass in our DFT code, 6 runs (120 atoms): 166 to 704 s each on 16 vCPUs (AMD EPYC, Intel Xeon).", "levels of the glass in our DFT code, once with HSE06 and twice with dielectric-dependent PBE0, 6 runs (120 atoms): 421 to 1,448 s each on 16 vCPUs (AMD EPYC, Intel Xeon).", "melt and quench of the insulator on the channel with PET-MAD, 10 runs (302 atoms): 1,034 to 2,246 s each on 16 vCPUs (AMD EPYC, Intel Xeon).", "r²SCAN relaxation of the stack in our DFT code, 10 runs (392 atoms): 393 to 723 s each on 16 vCPUs (AMD EPYC, Intel Xeon)."]}